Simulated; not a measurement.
{"formula": "MnSb2O6", "space_group": "P-31m", "property": "orbital make-up of the electronic states", "method": {"name": "r²SCAN+U (U = 1.7 eV on Mn), with Löwdin's projections of the states", "program": "our DFT code", "known_error": "In our tests on eleven compounds of Cr to Ni, VASP's U, which acts on other orbitals than our DFT code's, gave the d states 1 to 9 points more of the valence edge, in one made the lowest empty state another band's, and moved the d states' centre up by up to 0.4 eV and the anion's p down by up to 0.6 in the five where those were compared, while another choice of orbitals often changes a share by 10 to 60% of itself."}, "notes": ["Our DFT code projects the states on free atoms' orbitals, made orthogonal by Löwdin's method, and our own script averages over energy, so counts and shares are approximate.", "A shell's centre is the mean energy of the middle 80% of its filled states, over all its element's atoms, and its marks are the means around their 10% and 90% points. Its count includes its share of the bonds, so a formally empty shell has one too.", "What a shell has below the lowest energy that is counted, as in the 2s bands of N, O and F, is left out, so its count can be short.", "Energies are from the valence-band top, and states are counted down to −12 eV, or −17 for Sb 5s. A shell may have gaps between its marks, so its centre is a mean and needn't be a level. Weight in a distant band can pull a mark far out, and the centre too.", "The U lowers the filled states of the shell that it acts on and raises the empty ones, so these figures depend on its size.", "The shares of the highest filled and the lowest empty state are means over any states that are degenerate with them. Those within 0.3 eV can differ, since a flatter band nearby can outweigh that state.", "These states are calculated without spin–orbit coupling, which would split Sb 5p.", "The remaining notes are on the crystal's structure and ground state.", "A real form can lie above another if it is made at high pressure or temperature. DFT can also misrank two forms, as r²SCAN puts rutile above anatase, and hcp Co above bcc.", "In our tests on oxides of divalent Mn or Ni, the gap in r²SCAN with a U was mostly too narrow, by up to 1.8 eV.", "r²SCAN+U can choose the wrong magnetic order, or give one to a crystal that really has none."], "caution": "Some of these results are doubtful; see the notes after them.", "structure": {"cell": {"a": 5.219, "c": 4.66}, "sites": [["Mn", "1a", 0, 0, 0], ["Sb", "2d", "1/3", "2/3", 0.5], ["O", "6k", 0.3576, 0, 0.2698]], "relaxed_in": "r²SCAN+U (U = 1.7 eV on Mn)", "starting_structure": "a measured one from the Crystallography Open Database"}, "values": {"filled_shells": {"Mn 3d": {"electrons_per_atom": 5.1, "centre_eV": -1.78, "lower_mark_eV": -3.9, "upper_mark_eV": -0.1}, "Sb 5s": {"electrons_per_atom": 0.7, "centre_eV": -8.6, "lower_mark_eV": -9.6, "upper_mark_eV": -7.1}, "Sb 5p": {"electrons_per_atom": 1.1, "centre_eV": -5.21, "lower_mark_eV": -6.2, "upper_mark_eV": -3.3}, "O 2p": {"electrons_per_atom": 5.1, "centre_eV": -3.18, "lower_mark_eV": -6.5, "upper_mark_eV": -1.2}}, "shares_within_0.3_eV_of_the_valence_band_top_percent": {"Mn 3d": 54, "O 2p": 40, "Sb 5p": 1, "the rest": 4}, "shares_within_0.3_eV_of_the_conduction_band_bottom_percent": {"Sb 5s": 35, "O 2p": 21, "the rest": 44}, "shares_of_the_highest_filled_state_percent": {"Mn 3d": 54, "O 2p": 42, "Sb 5p": 1, "the rest": 4}, "shares_of_the_lowest_empty_state_percent": {"Sb 5s": 35, "O 2p": 17, "the rest": 48}}, "ground_state": {"method": "r²SCAN+U", "program": "our DFT code", "energy_above_hull_meV_per_atom": 27, "magnetic_order": "antiferromagnetic"}, "notes_on_the_results": {"notes": ["The rest of the states lies in shells that aren't named, such as most elements' outer s, or in no orbital, as between the atoms. At the conduction-band bottom it is so large that the named shells are a poor description. Most metals' empty p shells aren't projected on, so their neighbours' counts and shares take in part of that weight.", "The remaining notes are on the crystal's structure and ground state.", "The crystal lies 27 meV per atom above another structure of this formula, a measured one (COD 1530956) in space group P321.", "In rougher runs, whose k-points may differ, another magnetic order has nearly the lowest one's energy, and a gap in r²SCAN+U that is about 0.3 eV narrower."]}, "run_times": {"this_property": ["Our DFT code, r²SCAN+U single point with density of states (18 atoms, 108 k-points, 864-point k-mesh for the density of states, spin-polarised): 23 s on 16 vCPUs (AMD EPYC)."]}}